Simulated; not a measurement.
{"formula": "Pm3Sm5N8", "space_group": "R-3m", "property": "refractive index and optical absorption", "method": {"name": "r²SCAN by independent particles, moved to HSE06's gap, without excitons, local fields, phonons or spin–orbit coupling", "program": "our DFT code", "known_error": "We have no test with 4f electrons held in the core, and in our tests on 54 other crystals with direct gaps over 1.2 eV, it missed the refractive index measured below the gap by 3% on average."}, "notes": ["The onsets share the error of HSE06's gap. In our tests on six semiconductors with 4f electrons in the core, HSE06's gap was narrower than the measured one, mostly an edge of absorption, by 0.35 eV on average and by up to 0.6.", "The remaining notes are on the crystal's structure and ground state.", "Pm and Sm are calculated as trivalent, with their 4f electrons held in the core, so those moments and levels are left out. Their PAW files are pslibrary's, regenerated with an added f projector that was set by agreement with VASP.", "Sm's empty 4f level may really lie below the conduction band, and narrow the gap."], "caution": "Some of these results are doubtful; see the notes after them.", "values": {"refractive_index_at_long_wavelengths": 3.64, "electronic_permittivity": 13.2, "refractive_index_at_589_nm": 2.73, "refractive_index_at_589_nm_by_polarisation": {"across c": 2.73, "along c": 2.74}, "birefringence_at_long_wavelengths": 0.001, "birefringence_at_589_nm": 0.003, "abbe_number": null, "onset_of_direct_absorption_at_1_per_μm_eV": 0.74, "onset_above_band_gap_eV": 0.1, "onset_of_direct_absorption_at_10_per_μm_eV": 0.84, "direct_absorption_at_589_nm_per_μm": 24, "efficiency_of_an_ideal_solar_cell_0.5_μm_thick_by_direct_absorption_percent": 19.8}, "structure": {"cell": {"a": 7.173, "c": 17.572}, "sites": [["Pm", "9d", 0.5, 0, 0.5], ["Sm", "3a", 0, 0, 0], ["Sm", "3b", 0, 0, 0.5], ["Sm", "9e", 0.5, 0, 0], ["N", "6c", 0, 0, 0.2507], ["N", "18h", 0.1662, 0.8338, 0.5838]], "relaxed_in": "r²SCAN", "starting_structure": "a calculated one from the Alexandria database"}, "ground_state": {"method": "r²SCAN", "program": "our DFT code", "energy_above_hull_meV_per_atom": 1, "magnetic_order_without_4f_moments": "none"}, "notes_on_the_results": {"notes": ["Every transition is moved up by 0.46 eV, which makes the least direct gap 0.64 eV, as in HSE06. That is also its band gap.", "The transition across r²SCAN's least direct gap, at Γ, is forbidden or nearly so: its Kane energy 2|p|²/m is under 0.01 eV. The first transition at that point whose mean Kane energy is 1 eV or more lies 0.17 eV higher.", "Up to 8 eV, the mean ε₂, smoothed by 0.1 eV, has a peak of 10 at 1.0 eV.", "Light of 589 nm lies above the direct gap, so the index there is the real part of a complex one, which we haven't tested and which can change fast with the wavelength. The mean index doesn't rise from 656 nm to 486, where it is 2.82 and 2.61, so it has no Abbe number.", "Sunlight (AM1.5G) offers 61.2 mA/cm² above the band gap of 0.64 eV, of which a film 500 nm thick on a mirror, with no reflection at its front, absorbs 59.0. With only the radiative loss of a perfect absorber with that gap, a film's efficiency would be 19.8%. That is as uncertain as the absorption near the edge.", "The shift exceeds the gap that it corrects, so the strength of the absorption near the edge is uncertain. The 4f electrons of Pm and Sm are held in the core, so every transition from or to them is missing, and the real crystal can absorb light below these onsets.", "The remaining notes are on the crystal's structure and ground state.", "In r²SCAN, a gap as narrow as this crystal's is often half the real one, or less."]}, "run_times": {"this_property": ["Our DFT code, HSE06 single point (16 atoms, 4×4×4 k-mesh): 95 s on 16 vCPUs (Intel Xeon).", "Our DFT code, HSE06 single point with band energies (16 atoms, 4×4×4 k-mesh, bands at 3 k-points): 4.5 min on 16 vCPUs (Intel Xeon).", "Our DFT code, r²SCAN single point with independent-particle optics (16 atoms, 5×5×5 k-mesh, 158 bands, k·p interpolation between the k-points): 2.4 min on 4 vCPUs (Intel Xeon).", "Our DFT code, r²SCAN single point with independent-particle optics (16 atoms, 5×5×5 k-mesh, 1 k-point for the optics, 60 empty bands): 26 s on 4 vCPUs (Intel Xeon).", "Together these used 1.8 vCPU-hours."]}}